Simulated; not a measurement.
{"film": "amorphous In–Zn oxide (In:Zn = 1:3)", "defect": "one added H", "series": "Added H atoms in amorphous In–Zn oxide (In:Zn = 1:3), from site to site", "method": "Plane-wave PAW DFT in our DFT code, at the one k-point (¼, ¼, ¼) and at the film's own fixed lattice. r²SCAN found the structures, with the middle of a smooth cutoff at 330 eV in the searches and then at 540 eV. HSE06, DD-PBE0 and HISS are single points at those structures, at 510 eV. DD-PBE0 has 1/ε∞ = 0.252 of exact exchange, by the film's calculated ε∞, and HISS is a double range-separated hybrid. An even number of electrons was relaxed without spin, and then tested for a lower magnetic state in r²SCAN, but in the hybrids only at saddles with a narrow gap. \"HSE06, relaxed\" is no single point, but has each structure converged again in HSE06. At each charge DFT relaxed starting structures about the site, and for a full shell that stayed there a learned potential proposed more. The lowest form at the site was taken, which needn't be the lowest in the cell. Where hops were searched, it then settled, step by step, into any lower minimum that it reaches with its electrons kept, either over less than 0.2 eV or, if that minimum is no hop away, by a way no higher than its lowest hop. Values are for the settled form unless they say otherwise. H was searched throughout one sphere, of radius 3.5 Å about an O, so its forms lie at different places. At +1 it's a hydroxyl. At −1 it was searched as H⁻ on metal, and separately as a hydroxyl beside two electrons that metals trap within 4.2 Å of the H, and a level takes the lower of those in each method unless it says otherwise. That second search mostly began by drawing two metals together as the O between them made way. It had no learned potential, hops or settling, so how fast its form arises is unknown, and charge 0 wasn't started from it. A hop moves an O or H by over 1.5 Å to another site, or changes what an H is bonded to. It keeps any trapped electrons at every minimum and saddle on its way, and in r²SCAN has a barrier back of at least 0.15 eV. Its barrier is r²SCAN's highest saddle over the start, with no zero-point energy or correction for images. Where it has several, those within 0.1 eV of that one were tested too, and some lower ones, as where its prefactor is large. Its rate adds the waiting time over any of them that lengthens the wait by a quarter or more in some method. An untested one may still be the slowest. A rate is along that one way, and counts no time in any minimum but the start. A hop's end may fall further. A single hop may be undone, so these aren't the activation energies of diffusion. Climbing-image nudged elastic bands (NEBs) ran towards the likeliest neighbouring minima. A saddle was sought at each hump, and any that converged was relaxed down both sides, until saddles, or NEBs with no hump, joined the two ends, or a few rounds had run. The lowest hops found are given, with each sort of end in turn. Rates are from harmonic transition-state theory with quantum modes and no thermal expansion, times Skodje and Truhlar's tunnelling factor for a parabolic barrier. A prefactor is one saddle's rate divided by exp(−barrier/kT), so it includes the zero-point energy, which the barrier leaves out. Every method's rate has r²SCAN's prefactor, in which any other mode within 15 cm⁻¹ of zero counts as 15. The modes are the whole cell's, at the lower cutoff. Structures and charges are r²SCAN's. In, Ga and Zn count as bonded to O within 2.65, 2.35 and 2.5 Å, and to H within 2.45, 2.2 and 2.25. A bond to O is broken or made if it passes that by 0.15 Å on both sides. Coordinates are in Å from the O, the vacant site, the H or the middle of two H.", "film's_making": "The film is modelled by 7 cubic, periodic and stoichiometric cells of 153 atoms, with no surface and no hydrogen of their own. A learned potential cooled each from a melt, at 30 K/ps from 1,900 to 700 K, at no pressure. Most compositions were cooled more slowly, but those like this one then tend to crystallise. 3 more of this film's cells were dropped for beginning to crystallise. r²SCAN relaxed the cells to zero pressure, though a cube keeps a shear stress of about 1 GPa, and aged them: it put a vacancy (neutral, and +2) or a proton at each O, or a hydride beside each metal atom, relaxed, undid that and relaxed again, and kept any form that was over 0.04 eV lower with no O–O or metal–metal bond. A wider search can still find lower ones. A sputtered or ALD film isn't made so, and its structure may differ.", "known_errors": "At 34 sites r²SCAN's search was repeated with twice the effort and another seed. Of their 50 lowest barriers, 37 stayed within 0.05 eV. The rest moved by a median of 24%, and three several-fold, mostly as the defect began in another form. At the full cutoff and with opposite finite differences, 12 hops' r²SCAN prefactors moved by 0.08 of a decade (root mean square; 20%), but the harmonic approximation itself wasn't tested. Converged again in cells eight times as large, in r²SCAN at the lower cutoff, 61 barriers moved by 0.10 eV (root mean square; 12% of their mean), and most where the defect rearranges the film widely. Nine more had saddles whose filled level lay over r²SCAN's conduction edge or within 0.3 eV of it, and at least four of those ionised. Even with their electrons kept at the defect, the nine fell by 25% on average (17% in HSE06 at those structures), and two by over 75%. At the same structures, 31 r²SCAN barriers differed in VASP by 0.05 eV (root mean square; 6%). Against the RPA at the same structures, 36 barriers of defects with H were on average 12% lower in r²SCAN, and 7 to 8% in HSE06 and DD-PBE0, while HISS's scattered by 12%. For 24 of bare vacancies, the root mean square difference was 5% in HSE06 and DD-PBE0, 10% in r²SCAN and 14% in HISS. ", "lab_check": "We found no measurement of single hops in a film, or of H⁻'s, so only H⁺'s long-range diffusion was tested. For H⁺ in crystalline In₂O₃, HSE06's diffusivity at 450 °C was 6 times the measured one, within our bar of 30 times, but its activation energy was 44% (0.21 eV) too high, which misses our bar of 25%. In amorphous InGaZnO₄, HSE06's diffusivity (a geometric mean of eight cells) was off from four measured ones by a factor of 12 (from the logarithms' root mean square), within the bar of 30, being about 12 times too low at 100 °C and 19 times too high at 400. Its activation energy was 54% (0.44 eV) over the slope through those four, which misses the bar of 25%, and the other methods' were 46 to 68% over. The search was widened after the first comparison, in which HSE06 had a factor of 14 and 61%. The four are from one study, by way of a later paper's figure, of films rich in H whose ratio we took to be 1:1:1, and don't lie on one line: deuterium's slope up to 200 °C is 0.89 eV, and H's from 300 °C is 1.29. In crystalline ZnO, where we set no bar as measured slopes disagree, HSE06's diffusivity at 300 °C was about 85 times two measured ones, which traps may lower. Models of films' anneals and transistors' drift that were built on like calculations have missed their tests against measurements.", "cell": {"atoms": "In18 Zn54 O81", "side_Å": 12.35, "film's_density_g/cm³": 6.03}, "site": "cell 1, site 129, an O that was chosen at random, apart from its cell's others", "charges": [{"charge": "+1", "start": {"hydrogen_is": "a hydroxyl", "hydrogen": [{"nearest_O_Å": 1.015, "next_O_Å": 1.55, "between_those_O_Å": 2.52, "nearest_O's_metals": "Zn at 1.94 Å (4 O), Zn at 1.97 Å (4 O), Zn at 2.09 Å (4 O)", "Bader_charge_e": 0.62}]}, "search": "33 relaxations at neighbouring places, 84 NEBs and 81 saddles, after pooling with another search in this cell", "hops": [{"hop": "the proton moves to another O", "saddles_on_the_way": 2, "H_moves_Å": [1.84], "film's_change": {"furthest_move": "Zn by 0.81 Å", "move_over_0.5_Å": "1 Zn and 1 O", "bonds_broken": "1 In–O and 1 Zn–O", "bonds_made": "1 In–O and 2 Zn–O"}, "saddle": {"its_unstable_mode_moves_most": "H", "hydrogen": [{"nearest_O_Å": 1.189, "next_O_Å": 1.26, "between_those_O_Å": 2.43, "nearest_O's_metals": "Zn at 1.91 Å (4 O), Zn at 1.97 Å (4 O), Zn at 2.07 Å (4 O)", "Bader_charge_e": 0.61}], "atoms_within_3.5_Å_of_the_moving_H_xyz": "H 0.00 0.00 0.00; O -0.49 0.17 -1.07; O 0.48 -0.49 1.06; Zn -1.95 -0.78 -0.29; In 2.16 -1.02 -0.27; Zn 0.20 -0.70 -2.69; Zn -0.02 2.85 0.49; Zn -1.70 1.68 -1.82; In 0.02 -2.56 1.68; O 1.07 -2.89 -0.24; O -1.61 -2.64 0.28; O 0.84 2.15 2.09; In 0.23 0.35 3.10; O 0.93 2.71 -1.24; O -1.89 2.53 -0.06; O 3.17 0.74 0.31; O -3.10 0.05 1.06; O 2.11 -1.10 -2.39", "imaginary_wavenumber_cm⁻¹": 917}, "end": {"hydrogen_is": "a hydroxyl", "hydrogen": [{"nearest_O_Å": 1.0, "next_O_Å": 1.66, "between_those_O_Å": 2.62, "nearest_O's_metals": "In at 2.23 Å (6 O), In at 2.24 Å (6 O), In at 2.25 Å (5 O)", "Bader_charge_e": 0.61}]}, "end_over_the_start_eV": {"r²SCAN": 0.31, "HSE06": 0.31, "DD-PBE0": 0.31, "HISS": 0.33, "HSE06, relaxed": 0.31}, "barrier_eV": {"r²SCAN": 0.49, "HSE06": 0.51, "DD-PBE0": 0.51, "HISS": 0.57, "HSE06, relaxed": 0.5}, "barrier's_range_across_methods": {"eV": 0.08, "percent_of_their_mean": 15}, "repeats": [{"method": "Exact exchange with RPA correlation in our DFT code, on r²SCAN's orbitals, with a screening cutoff of 200 eV and at the same k-point and structures. The program warns of so coarse a mesh, but in one InGaZnO₄ cell a 2×2×2 one moved a level and two barriers by under 0.01 eV (about 1% of a barrier).", "barrier_eV": 0.55}], "zero-point_change_eV": -0.11, "rates": {"100 °C": {"prefactor_THz": 170.0, "log10_of_the_rate_per_second": {"r²SCAN": 7.6, "HSE06": 7.4, "DD-PBE0": 7.3, "HISS": 6.5, "HSE06, relaxed": 7.4}, "range_in_decades": 1.1, "H's_rate_over_D's": 3.6}, "250 °C": {"prefactor_THz": 61.0, "log10_of_the_rate_per_second": {"r²SCAN": 9.1, "HSE06": 8.9, "DD-PBE0": 8.9, "HISS": 8.3, "HSE06, relaxed": 8.9}, "range_in_decades": 0.8, "H's_rate_over_D's": 2.5}, "400 °C": {"prefactor_THz": 37.0, "log10_of_the_rate_per_second": {"r²SCAN": 9.9, "HSE06": 9.8, "DD-PBE0": 9.7, "HISS": 9.3, "HSE06, relaxed": 9.8}, "range_in_decades": 0.6, "H's_rate_over_D's": 2.1}}}, {"hop": "the proton moves to another O", "saddles_on_the_way": 3, "at_the_highest": "H turns on its O", "H_moves_Å": [2.79], "film's_change": {"furthest_move": "Zn by 1.14 Å", "move_over_0.5_Å": "1 Zn", "bonds_broken": "1 Zn–O", "bonds_made": "2 Zn–O"}, "saddle": {"its_unstable_mode_moves_most": "H", "hydrogen": [{"nearest_O_Å": 0.962, "next_O_Å": 2.07, "between_those_O_Å": 2.8, "nearest_O's_metals": "In at 2.08 Å (6 O), In at 2.13 Å (5 O)", "Bader_charge_e": 0.56}], "atoms_within_3.5_Å_of_the_moving_H_xyz": "H 0.00 0.00 0.00; O 0.66 -0.37 -0.59; O -0.25 1.94 0.68; Zn -1.04 0.36 1.88; O -2.41 -0.41 0.67; In 2.65 -0.03 -0.08; In -1.11 2.06 -1.25; Zn -2.12 -1.15 -1.16; In 0.55 -0.57 -2.71; O -0.83 -2.65 -0.72; O 0.43 -0.59 2.78; O -1.40 0.33 -2.51; Zn 1.71 2.63 0.48; O 2.59 1.29 1.72; O 2.62 -2.08 0.90", "imaginary_wavenumber_cm⁻¹": 339}, "end": {"hydrogen_is": "a hydroxyl", "hydrogen": [{"nearest_O_Å": 1.034, "next_O_Å": 1.48, "between_those_O_Å": 2.5, "nearest_O's_metals": "Zn at 2.03 Å (5 O), In at 2.14 Å (6 O), In at 2.29 Å (5 O)", "Bader_charge_e": 0.62}]}, "end_over_the_start_eV": {"r²SCAN": 0.43, "HSE06": 0.41, "DD-PBE0": 0.41, "HISS": 0.39, "HSE06, relaxed": 0.41}, "barrier_eV": {"r²SCAN": 0.73, "HSE06": 0.77, "DD-PBE0": 0.77, "HISS": 0.85, "HSE06, relaxed": 0.77}, "barrier's_range_across_methods": {"eV": 0.12, "percent_of_their_mean": 15}, "zero-point_change_eV": -0.05, "other_saddles_that_slow_it": [{"over_r²SCAN's_highest_eV": {"r²SCAN": -0.05, "HSE06": -0.06, "DD-PBE0": -0.06, "HISS": -0.05}, "imaginary_wavenumber_cm⁻¹": 53, "zero-point_change_eV": -0.03, "prefactor_THz": {"100 °C": 20.0, "250 °C": 20.0, "400 °C": 21.0}}], "rates": {"100 °C": {"prefactor_THz": 91.0, "log10_of_the_rate_per_second": {"r²SCAN": 3.8, "HSE06": 3.3, "DD-PBE0": 3.3, "HISS": 2.1, "HSE06, relaxed": 3.4}, "range_in_decades": 1.7, "H's_rate_over_D's": 1.1}, "250 °C": {"prefactor_THz": 87.0, "log10_of_the_rate_per_second": {"r²SCAN": 6.5, "HSE06": 6.2, "DD-PBE0": 6.2, "HISS": 5.3, "HSE06, relaxed": 6.3}, "range_in_decades": 1.2, "H's_rate_over_D's": 1.0}, "400 °C": {"prefactor_THz": 91.0, "log10_of_the_rate_per_second": {"r²SCAN": 8.1, "HSE06": 7.8, "DD-PBE0": 7.8, "HISS": 7.1, "HSE06, relaxed": 7.8}, "range_in_decades": 0.9, "H's_rate_over_D's": 1.0}}, "notes": ["Its rates, and H's over D's (in r²SCAN), count the other saddle given too, while the barrier and the prefactor beside them are those of r²SCAN's highest alone. A height over it is from single points at both saddles, as the search left them, with spin tested only at a narrow gap. Relaxed HSE06 takes HSE06's."]}, {"hop": "the proton moves to another O", "saddles_on_the_way": 3, "H_moves_Å": [4.2], "film's_change": {"furthest_move": "In by 0.58 Å", "move_over_0.5_Å": "1 In", "bonds_broken": "1 In–O", "bonds_made": "2 In–O"}, "saddle": {"its_unstable_mode_moves_most": "H", "hydrogen": [{"nearest_O_Å": 1.183, "next_O_Å": 1.26, "between_those_O_Å": 2.4, "nearest_O's_metals": "In at 2.09 Å (5 O), In at 2.15 Å (6 O), In at 2.31 Å (6 O)", "Bader_charge_e": 0.6}], "atoms_within_3.5_Å_of_the_moving_H_xyz": "H 0.00 0.00 0.00; O -0.84 -0.79 0.27; O 0.99 0.76 0.18; In 0.88 -1.53 1.34; Zn -0.07 1.31 1.81; O -1.29 1.49 -1.40; Zn 0.64 2.10 -1.20; In -1.00 -1.97 -1.45; In -2.66 0.62 -0.01; O 0.98 -2.53 -0.66; O -2.01 0.76 2.01; O 0.85 -0.04 2.94; Zn 3.01 0.63 -0.34; O -0.24 -1.02 -3.12; O 2.92 -1.10 1.16; Zn 1.59 -0.36 -2.98; O -3.03 -1.00 -1.39; Zn -1.21 0.79 -3.18", "imaginary_wavenumber_cm⁻¹": 816}, "end": {"hydrogen_is": "a hydroxyl", "hydrogen": [{"nearest_O_Å": 0.977, "next_O_Å": 1.9, "between_those_O_Å": 2.68, "nearest_O's_metals": "Zn at 2.06 Å (4 O), Zn at 2.18 Å (5 O), Zn at 2.30 Å (5 O), In at 2.37 Å (6 O)", "Bader_charge_e": 0.58}]}, "end_over_the_start_eV": {"r²SCAN": 0.35, "HSE06": 0.38, "DD-PBE0": 0.38, "HISS": 0.42, "HSE06, relaxed": 0.38}, "barrier_eV": {"r²SCAN": 0.9, "HSE06": 0.97, "DD-PBE0": 0.98, "HISS": 1.14, "HSE06, relaxed": 0.97}, "barrier's_range_across_methods": {"eV": 0.24, "percent_of_their_mean": 24}, "zero-point_change_eV": -0.14, "other_saddles_that_slow_it": [{"over_r²SCAN's_highest_eV": {"r²SCAN": -0.16, "HSE06": -0.2, "DD-PBE0": -0.21, "HISS": -0.28}, "imaginary_wavenumber_cm⁻¹": 339, "zero-point_change_eV": -0.05, "prefactor_THz": {"100 °C": 91.0, "250 °C": 87.0, "400 °C": 91.0}}], "rates": {"100 °C": {"prefactor_THz": 1800.0, "log10_of_the_rate_per_second": {"r²SCAN": 3.1, "HSE06": 2.1, "DD-PBE0": 2.0, "HISS": -0.1, "HSE06, relaxed": 2.2}, "range_in_decades": 3.2, "H's_rate_over_D's": 2.7}, "250 °C": {"prefactor_THz": 730.0, "log10_of_the_rate_per_second": {"r²SCAN": 6.1, "HSE06": 5.5, "DD-PBE0": 5.4, "HISS": 3.9, "HSE06, relaxed": 5.5}, "range_in_decades": 2.3, "H's_rate_over_D's": 2.0}, "400 °C": {"prefactor_THz": 470.0, "log10_of_the_rate_per_second": {"r²SCAN": 7.8, "HSE06": 7.3, "DD-PBE0": 7.3, "HISS": 6.1, "HSE06, relaxed": 7.4}, "range_in_decades": 1.7, "H's_rate_over_D's": 1.7}}, "notes": ["Its rates, and H's over D's (in r²SCAN), count the other saddle given too, while the barrier and the prefactor beside them are those of r²SCAN's highest alone. A height over it is from single points at both saddles, as the search left them, with spin tested only at a narrow gap. Relaxed HSE06 takes HSE06's."]}], "notes": ["It also shifts to and from a neighbouring place, over less than 0.2 eV and with too low a barrier back to count as a hop."]}, {"charge": "−1", "start": {"hydrogen_is": "H on metal", "hydrogen": [{"nearest_O_Å": 2.612, "its_metals": "Zn at 1.61 Å (3 O), Zn at 1.86 Å (4 O)", "Bader_charge_e": -0.43}]}, "search": "60 relaxations at neighbouring places, 16 NEBs and 21 saddles", "ionising": "It can give electrons to the conduction band, as it becomes a hydroxyl. In r²SCAN the lowest such way found has its top 0.55 eV over the start. That is only an upper bound, and has no rate, since the band lies well over its true edge at this k-point.", "hops": [{"hop": "H moves among the metals", "saddles_on_the_way": 2, "H_moves_Å": [2.74], "film's_change": {"furthest_move": "O by 1.65 Å", "move_over_0.5_Å": "2 O and 2 Zn", "bonds_broken": "2 In–O and 4 Zn–O", "bonds_made": "1 In–O and 3 Zn–O"}, "saddle": {"its_unstable_mode_moves_most": "H", "hydrogen": [{"nearest_O_Å": 2.408, "its_metals": "Zn at 1.63 Å (3 O), Zn at 1.73 Å (4 O), In at 2.31 Å (5 O)", "Bader_charge_e": -0.43}], "atoms_within_3.5_Å_of_the_moving_H_xyz": "H 0.00 0.00 0.00; Zn 0.80 1.02 -1.00; Zn 1.10 -0.19 1.32; In -2.15 -0.37 0.76; O -0.59 -0.81 2.19; O -0.19 0.01 -2.41; O 0.76 1.78 1.65; O -1.49 -2.08 -0.29; Zn -0.31 -1.84 -1.80; O 2.59 0.05 -0.46; O -2.17 1.42 -0.62; Zn -1.55 1.35 -2.54; Zn -1.54 3.13 0.26", "imaginary_wavenumber_cm⁻¹": 52}, "end": {"hydrogen_is": "H on metal", "hydrogen": [{"nearest_O_Å": 2.268, "its_metals": "Zn at 1.57 Å (3 O), Zn at 1.81 Å (4 O), Zn at 1.99 Å (4 O)", "Bader_charge_e": -0.43}]}, "end_over_the_start_eV": {"r²SCAN": 0.26, "HSE06": 0.25, "DD-PBE0": 0.26, "HISS": 0.33, "HSE06, relaxed": 0.24}, "barrier_eV": {"r²SCAN": 0.52, "HSE06": 0.51, "DD-PBE0": 0.52, "HISS": 0.55, "HSE06, relaxed": 0.51}, "barrier's_range_across_methods": {"eV": 0.04, "percent_of_their_mean": 8}, "repeats": [{"method": "Exact exchange with RPA correlation in our DFT code, on r²SCAN's orbitals, with a screening cutoff of 200 eV and at the same k-point and structures. The program warns of so coarse a mesh, but in one InGaZnO₄ cell a 2×2×2 one moved a level and two barriers by under 0.01 eV (about 1% of a barrier).", "barrier_eV": 0.52}], "zero-point_change_eV": -0.02, "rates": {"100 °C": {"prefactor_THz": 88.0, "log10_of_the_rate_per_second": {"r²SCAN": 6.9, "HSE06": 7.0, "DD-PBE0": 6.9, "HISS": 6.5, "HSE06, relaxed": 7.0}, "range_in_decades": 0.5, "H's_rate_over_D's": 0.8}, "250 °C": {"prefactor_THz": 97.0, "log10_of_the_rate_per_second": {"r²SCAN": 8.9, "HSE06": 9.0, "DD-PBE0": 9.0, "HISS": 8.7, "HSE06, relaxed": 9.1}, "range_in_decades": 0.4, "H's_rate_over_D's": 0.9}, "400 °C": {"prefactor_THz": 100.0, "log10_of_the_rate_per_second": {"r²SCAN": 10.1, "HSE06": 10.2, "DD-PBE0": 10.1, "HISS": 9.9, "HSE06, relaxed": 10.2}, "range_in_decades": 0.3, "H's_rate_over_D's": 0.9}}}, {"hop": "H moves among the metals", "saddles_on_the_way": 3, "H_moves_Å": [4.12], "film's_change": {"furthest_move": "O by 1.72 Å", "move_over_0.5_Å": "2 O and 1 Zn", "bonds_broken": "2 In–O and 2 Zn–O", "bonds_made": "1 In–O and 2 Zn–O"}, "saddle": {"its_unstable_mode_moves_most": "H", "hydrogen": [{"nearest_O_Å": 1.989, "its_metals": "In at 1.85 Å (5 O), In at 2.00 Å (5 O), Zn at 2.02 Å (4 O), Zn at 2.17 Å (4 O)", "Bader_charge_e": -0.41}], "atoms_within_3.5_Å_of_the_moving_H_xyz": "H 0.00 0.00 0.00; In -0.60 1.71 -0.37; O 1.37 -1.26 0.69; In 0.99 -0.82 -1.53; Zn 0.06 -0.37 1.98; O -1.04 0.08 -1.89; Zn -1.63 -1.40 -0.32; O 0.33 1.71 1.61; O -1.85 -0.77 1.57; O -0.47 -2.99 0.14; O 0.88 2.44 -1.67; O -2.64 1.92 -0.01; In 3.17 -0.34 0.97", "imaginary_wavenumber_cm⁻¹": 301}, "end": {"hydrogen_is": "H on metal", "hydrogen": [{"nearest_O_Å": 2.283, "its_metals": "In at 1.84 Å (5 O), In at 1.98 Å (5 O)", "Bader_charge_e": -0.43}]}, "end_over_the_start_eV": {"r²SCAN": 0.53, "HSE06": 0.52, "DD-PBE0": 0.52, "HISS": 0.65, "HSE06, relaxed": 0.52}, "barrier_eV": {"r²SCAN": 1.21, "HSE06": 1.17, "DD-PBE0": 1.18, "HISS": 1.38, "HSE06, relaxed": 1.17}, "barrier's_range_across_methods": {"eV": 0.21, "percent_of_their_mean": 17}, "zero-point_change_eV": -0.05, "rates": {"100 °C": {"prefactor_THz": 160.0, "log10_of_the_rate_per_second": {"HSE06": -1.6, "DD-PBE0": -1.8, "HISS": -4.4, "HSE06, relaxed": -1.6}, "range_in_decades": 2.8, "H's_rate_over_D's": 1.2}, "250 °C": {"prefactor_THz": 140.0, "log10_of_the_rate_per_second": {"HSE06": 2.9, "DD-PBE0": 2.7, "HISS": 0.9, "HSE06, relaxed": 2.9}, "range_in_decades": 2.0, "H's_rate_over_D's": 1.2}, "400 °C": {"prefactor_THz": 140.0, "log10_of_the_rate_per_second": {"HSE06": 5.4, "DD-PBE0": 5.3, "HISS": 3.8, "HSE06, relaxed": 5.4}, "range_in_decades": 1.6, "H's_rate_over_D's": 1.2}}, "notes": ["At the saddle, in r²SCAN, the highest filled level lies over the conduction edge or within 0.3 eV of it, so in a larger cell the band may take its electrons."]}]}], "note_on_the_runs": "A run of rough relaxations has up to four, with the time of all and the steps of the longest.", "run_times": ["rough r²SCAN relaxations of a search, in our DFT code, 26 runs (154 atoms): 74 to 525 s each on 8 vCPUs (AMD EPYC).", "rough r²SCAN bands, with their saddles and descents, in our DFT code, 100 runs (154 atoms): 105 to 2,049 s each on 8 vCPUs (AMD EPYC, Intel Xeon).", "a rough r²SCAN saddle and its descents, in our DFT code, 2 runs (154 atoms): 242 to 333 s each on 4 vCPUs (AMD EPYC, Intel Xeon).", "r²SCAN saddle search and single point, in our DFT code, 6 runs (154 atoms): 162 to 328 s each on 8 vCPUs (AMD EPYC, AMD EPYC 9755).", "single points in HSE06, DD-PBE0, HISS, with the search for lower states, in our DFT code, 2 runs (154 atoms): 35 s each on one H100.", "HSE06 saddle search and single point, in our DFT code (154 atoms): 28 s on one H100.", "r²SCAN relaxation and single point, in our DFT code, 5 runs (154 atoms): 181 to 241 s each on 8 vCPUs (AMD EPYC, AMD EPYC 9755).", "HSE06 relaxation and single point, in our DFT code (154 atoms): 21 s on one H100.", "the whole cell's rough r²SCAN force constants, by finite differences, in our DFT code, 6 runs (154 atoms): 131 to 164 s each on one H200.", "the whole cell's rough r²SCAN force constants, by finite differences, in our DFT code, 2 runs (154 atoms): 144 to 168 s each on one H100.", "single points in HSE06, DD-PBE0, HISS, with the search for lower states, in our DFT code, 8 runs (154 atoms): 33 to 42 s each on one H200.", "HSE06 saddle search and single point, in our DFT code, 4 runs (154 atoms): 22 to 31 s each on one H200.", "HSE06 relaxation and single point, in our DFT code, 4 runs (154 atoms): 17 to 20 s each on one H200.", "single point with r²SCAN, then the RPA, in our DFT code, 3 runs (154 atoms): 66 to 78 s each on one H200.", "single point with r²SCAN, then the RPA, in our DFT code (154 atoms): 73 s on one H100.", "single points in r²SCAN, HSE06, DD-PBE0, HISS, with the search for lower states, in our DFT code, 3 runs (154 atoms): 41 to 54 s each on one H100."]}